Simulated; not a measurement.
{"formula": "BaZnAlF7", "space_group": "P2_1/c", "property": "large polarons", "method": {"name": "r²SCAN, by Fröhlich's model and Feynman's solution of it, from the band masses, the Born charges and the vibrations at Γ", "program": "dft", "known_error": "In our tests on six simple semiconductors and halides, the electrons' coupling lay within 20% of the value that follows from measurements in five (listed by Devreese, arXiv:cond-mat/0004497) and was half of it in CuCl (whose measured phonon we took from memory), and holes, edges of d or f bands and compounds of Pb, Bi or Po weren't tested."}, "notes": ["Masses are in electron masses, at the polar phonons' energy from each band edge, and α is the Fröhlich coupling. The model leaves out short-range forces, which can trap a carrier whatever its α.", "Here k is in the reciprocal vectors of the cell that is given.", "The remaining notes are on the crystal's structure and ground state.", "The gap of a halide in r²SCAN is typically 25 to 35% too narrow, by our tests."], "caution": "Some of these results are doubtful; see the notes after them.", "structure": {"cell": {"a": 5.306, "b": 10.672, "c": 8.968, "beta": 94.69}, "sites": [["Ba", "4e", 0.2229, 0.1681, 0.0417], ["Zn", "4e", 0.1867, 0.563, 0.1136], ["Al", "4e", 0.3091, 0.6216, 0.7367], ["F", "4e", 0.0223, 0.5263, 0.7287], ["F", "4e", 0.1175, 0.7358, 0.2086], ["F", "4e", 0.1557, 0.0952, 0.4976], ["F", "4e", 0.2894, 0.594, 0.5355], ["F", "4e", 0.3269, 0.6494, 0.9343], ["F", "4e", 0.4117, 0.2106, 0.7802], ["F", "4e", 0.4966, 0.0223, 0.2611]], "relaxed_in": "r²SCAN", "starting_structure": "a guess, made by putting other elements into another crystal's structure, and relaxing or resizing it with learned potentials"}, "values": {"electron_frohlich_coupling": 4.48, "electron_polaron_binding_meV": 210, "electron_polaron_mass_m_e": 1.8, "hole_frohlich_coupling": null, "hole_polaron_binding_meV": null, "hole_polaron_mass_m_e": null, "mean_longitudinal_polar_phonon_meV": 44}, "ground_state": {"method": "r²SCAN", "program": "dft", "energy_above_hull_meV_per_atom": 0, "magnetic_order": "none"}, "notes_on_the_results": {"notes": ["ε∞ is 2.28 and ε₀ is 8.47, and 1/ε∞ − 1/ε₀, as a mean over directions, is 0.321. The longitudinal polar modes that screen most lie between 18 and 83 meV. One mean stands for them only roughly.", "Electrons, at Γ: the conductivity mass is 0.57, and α uses ⟨√m⟩² = 0.57. Summed over the polar modes, α is 4.48, and with a mean phonon of 44 meV the length √(ħ/2mω) is 12.3 Å. The polaron is bound by 210 meV, and its mass is 1.8.", "Holes, at Γ: the conductivity mass is 9.1, and α uses ⟨√m⟩² = 23. Summed over the polar modes, α is 28.66, and with a mean phonon of 44 meV the length √(ħ/2mω) is 1.9 Å. The polaron is bound by 3940 meV, and its mass is 320000. With the band's anisotropy, the coupling is taken to add to the polaron's mass as α = 36.77 would in a round band. By direction and band, the masses run from about 6.1 to 270 or more, so one mass stands for them only roughly. The polaron's binding and mass are unsure, since so strongly coupled a carrier may well trap itself and hop, which a large polaron's model doesn't describe. None of these numbers for the holes counts as a value, since in r²SCAN another valley at the zone-boundary point k = (0.5, 0, 0), or a flat stretch of the band, lies within 0.05 eV of their edge, and the model leaves that out."]}, "run_times": {"this_property": ["r²SCAN DFPT Γ-point phonons, permittivity and Born charges with their ground state (40 atoms, 24 k-points, further k-points of its own for the field's response): 69 s on 16 vCPUs (AMD EPYC).", "r²SCAN single point with band energies, 3 runs (40 atoms, 24 k-points): from 24 s (bands at 25 k-points) to 49 s (bands at 105 k-points) on 16 vCPUs (Intel Xeon), summing to 1.7 min.", "Together these used 45 vCPU-minutes."]}}